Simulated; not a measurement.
{"series": "Core levels after adsorption of the carboxylic acids, RCOOH, on amorphous Si₃N₄ with 4.3 NH₂ and 4.3 NH per nm²", "what_changes": "the group R", "about": "These values are gathered from the members' own records, and the series may have further members that aren't given here. A pair of members is compared in the methods that have both. The methods disagree on it if two put it in opposite orders, each by more than any stated margin, and it's otherwise too close to tell if one is within that margin. Signs are counted likewise. A percentage is null where the mean size is within the margin. Agreement between methods doesn't show that they're right.", "quantities": [{"quantity": "O 1s binding energy from the clean face's vacuum level, in eV", "methods_and_checks": ["Plane-wave PAW DFT in VASP 6.6.1, as the difference of total energies with and without a core hole, corrected on a surface for the hole's periodic images. Each functional takes the same structure, which r²SCAN+rVV10 in our DFT code relaxed, mostly from a learned potential's proposal. Each element's binding energies are tied to one measured line, so the functionals' agreement on their size shows little, and it's their changes between members that test them. The runs have a frozen core, and on our test molecules r²SCAN's 2p shifts of Al, Si, P and S were on average 6 to 7% larger than all-electron PySCF's, by up to 0.6 eV, and some metals' were off by as large a share or more. A small shift whose initial- and final-state parts nearly cancel can be off by a larger one. A member with unlike atoms of an element gives the sort that its note names. Unless the quantity names an element, that atom can be of another element from one member to the next, as the one that binds comes first. Outside metals each face has its own zero, its vacuum level, so a change of binding energy between faces includes that of their potentials, and spectra wouldn't show it as it stands. Members can differ in their site and coverage, and their own records have the known errors."], "members": [{"member": "HCOOH", "note": "1s of O in HCOOH (which has no bond to the surface), bonded to H and C; its sort is unchecked against measurements", "r²SCAN": 537.07, "HSE06": 537.02, "PBEsol": 537.05}, {"member": "AcOH", "note": "1s of O in AcOH (which has no bond to the surface), bonded to H and C; its sort is unchecked against measurements", "r²SCAN": 536.91, "HSE06": 536.88, "PBEsol": 536.89}], "agreement": {"margin": 0.1, "all methods": {"on_each_member's_sign": {"agree": 2, "disagree": 0}, "on_each_pair's_order": {"agree": 1, "disagree": 0}}, "HSE06 against r²SCAN": {"on_each_member's_sign": {"agree": 2, "disagree": 0}, "on_each_pair's_order": {"agree": 1, "disagree": 0}, "mean_difference": -0.04, "mean_absolute_difference_as_percent_of_the_mean_size": 0.0, "mean_absolute_difference_in_changes_between_members_as_percent_of_their_mean_size": 12.5}, "PBEsol against r²SCAN": {"on_each_member's_sign": {"agree": 2, "disagree": 0}, "on_each_pair's_order": {"agree": 1, "disagree": 0}, "mean_difference": -0.02, "mean_absolute_difference_as_percent_of_the_mean_size": 0.0, "mean_absolute_difference_in_changes_between_members_as_percent_of_their_mean_size": 0.0}}}, {"quantity": "shift of the named atom's line from the free molecule's, in eV", "methods_and_checks": ["Plane-wave PAW DFT in VASP 6.6.1, as the difference of total energies with and without a core hole, corrected on a surface for the hole's periodic images. Each functional takes the same structure, which r²SCAN+rVV10 in our DFT code relaxed, mostly from a learned potential's proposal. Each element's binding energies are tied to one measured line, so the functionals' agreement on their size shows little, and it's their changes between members that test them. The runs have a frozen core, and on our test molecules r²SCAN's 2p shifts of Al, Si, P and S were on average 6 to 7% larger than all-electron PySCF's, by up to 0.6 eV, and some metals' were off by as large a share or more. A small shift whose initial- and final-state parts nearly cancel can be off by a larger one. A member with unlike atoms of an element gives the sort that its note names. Unless the quantity names an element, that atom can be of another element from one member to the next, as the one that binds comes first. Outside metals each face has its own zero, its vacuum level, so a change of binding energy between faces includes that of their potentials, and spectra wouldn't show it as it stands. Members can differ in their site and coverage, and their own records have the known errors."], "members": [{"member": "HCOOH", "note": "1s of O in HCOOH (which has no bond to the surface), bonded to H and C; counted from free HCOOH's O bonded to H and C; its sort is unchecked against measurements", "r²SCAN": -3.69, "HSE06": -3.73, "PBEsol": -3.71}, {"member": "AcOH", "note": "1s of O in AcOH (which has no bond to the surface), bonded to H and C; counted from free AcOH's O bonded to H and C; its sort is unchecked against measurements", "r²SCAN": -3.23, "HSE06": -3.27, "PBEsol": -3.25}], "agreement": {"margin": 0.1, "all methods": {"on_each_member's_sign": {"agree": 2, "disagree": 0}, "on_each_pair's_order": {"agree": 1, "disagree": 0}}, "HSE06 against r²SCAN": {"on_each_member's_sign": {"agree": 2, "disagree": 0}, "on_each_pair's_order": {"agree": 1, "disagree": 0}, "mean_difference": -0.04, "mean_absolute_difference_as_percent_of_the_mean_size": 1.2, "mean_absolute_difference_in_changes_between_members_as_percent_of_their_mean_size": 0.0}, "PBEsol against r²SCAN": {"on_each_member's_sign": {"agree": 2, "disagree": 0}, "on_each_pair's_order": {"agree": 1, "disagree": 0}, "mean_difference": -0.02, "mean_absolute_difference_as_percent_of_the_mean_size": 0.6, "mean_absolute_difference_in_changes_between_members_as_percent_of_their_mean_size": 0.0}}}, {"quantity": "C 1s binding energy from the clean face's vacuum level, in eV", "methods_and_checks": ["Plane-wave PAW DFT in VASP 6.6.1, as the difference of total energies with and without a core hole, corrected on a surface for the hole's periodic images. Each functional takes the same structure, which r²SCAN+rVV10 in our DFT code relaxed, mostly from a learned potential's proposal. Each element's binding energies are tied to one measured line, so the functionals' agreement on their size shows little, and it's their changes between members that test them. The runs have a frozen core, and on our test molecules r²SCAN's 2p shifts of Al, Si, P and S were on average 6 to 7% larger than all-electron PySCF's, by up to 0.6 eV, and some metals' were off by as large a share or more. A small shift whose initial- and final-state parts nearly cancel can be off by a larger one. A member with unlike atoms of an element gives the sort that its note names. Unless the quantity names an element, that atom can be of another element from one member to the next, as the one that binds comes first. Outside metals each face has its own zero, its vacuum level, so a change of binding energy between faces includes that of their potentials, and spectra wouldn't show it as it stands. Members can differ in their site and coverage, and their own records have the known errors."], "members": [{"member": "HCOOH", "note": "1s of C in HCOOH (which has no bond to the surface), bonded to H and 2 O; its own record has a doubt; its sort is unchecked against measurements. Its energy was slow to settle, probably as electrons drifted into a level that the hole pulls down, so every functional's value may include some or all of that transfer. Its values, but for PBEsol's, are from a second start, which stops sooner, with less transfer of electrons, and where a transfer is real the first may be the better.", "HSE06": 293.14, "PBEsol": 292.72}, {"member": "AcOH", "note": "1s of C in AcOH (which has no bond to the surface), bonded to 2 O and C; its own record has a doubt; its sort is unchecked against measurements. Its energy was slow to settle, probably as electrons drifted into a level that the hole pulls down, so every functional's value may include some or all of that transfer. Its values, but for PBEsol's, are from a second start, which stops sooner, with less transfer of electrons, and where a transfer is real the first may be the better.", "HSE06": 293.19, "PBEsol": 292.79}]}]}